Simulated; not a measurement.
{"formula": "Sb2TeSe2", "space_group": "R-3m", "property": "band gap under pressure", "method": {"name": "r²SCAN+rVV10, from cells of slightly less and more volume with the shape and atoms relaxed, at 0 K", "program": "dft", "known_error": "In our tests of r²SCAN on nine mostly stiff crystals without moments, the gap's dE/d ln V was on average 1.0 eV from the measured one and its dE/dP 7 meV per GPa, though a soft crystal's error per GPa can be many times that."}, "notes": ["Its molecules, chains or layers are only weakly bound to one another, so the modulus, and any slope per GPa, is rough.", "The remaining notes are on the crystal's structure and ground state.", "The ground state's two gaps alone don't show whether spin–orbit coupling has inverted the bands.", "Without spin–orbit coupling, a narrow gap in r²SCAN+rVV10 of a compound of Sb, Te, Hg or Tl can be too wide as well as too narrow.", "With spin–orbit coupling a gap in r²SCAN+rVV10 is usually too narrow, unless the bands are inverted, so it needn't be nearer the real one than the gap without."], "caution": "Some of these results are doubtful; see the notes after them.", "values": {"gap_slope_with_pressure_meV_per_GPa": -161, "gap_slope_with_log_volume_eV": 4.98, "least_direct_gap_slope_with_log_volume_eV": 4.2, "hydrostatic_bulk_modulus_GPa": 31.0}, "structure": {"cell": {"a": 4.117, "c": 29.586}, "sites": [["Sb", "6c", 0, 0, 0.403], ["Te", "3a", 0, 0, 0], ["Se", "6c", 0, 0, 0.2131]], "relaxed_in": "r²SCAN+rVV10", "starting_structure": "a calculated one from the Materials Project"}, "ground_state": {"method": "r²SCAN+rVV10", "program": "dft", "energy_above_hull_meV_per_atom": 47, "band_gap_eV": 0.51, "band_gap_with_spin_orbit_eV": 0.35, "magnetic_order": "none"}, "notes_on_the_results": {"notes": ["With 2% less and more volume (steps of 0.02 in ln V), and the shape and atoms relaxed, the pressure changes by +0.69 and −0.55 GPa, which is a bulk modulus of 31.0 GPa. Each 1% of volume changes a by 0.16% and c by 0.68%.", "The r²SCAN+rVV10 gap changes by −100 meV when squeezed and by +100 meV when stretched, so dE/d ln V is 4.98 eV and dE/dP is −160.7 meV per GPa.", "The least direct gap changes by −88 meV when squeezed and by +80 meV when stretched, so its dE/d ln V is 4.20 eV and its dE/dP is −135.3 meV per GPa.", "Spin–orbit coupling may invert the bands, and these values, which leave it out, could then be far off.", "The remaining notes are on the crystal's structure and ground state.", "Another structure of this formula, one from the Materials Project in space group R3m, lies 38 meV per atom below the crystal."]}, "run_times": {"this_property": ["r²SCAN+rVV10 relaxation in a fixed cell, 7 runs (5 atoms, 338 k-points): from 7 s (1 step) to 29 s (4 steps) on 16 vCPUs, summing to 2.0 min.", "r²SCAN+rVV10 single point with band energies, 3 runs (5 atoms, 200 k-points): from 15 s (bands at 31 k-points) to 18 s (bands at 35 k-points) on 4 vCPUs (Intel Xeon), summing to 49 s.", "Together these used 35 vCPU-minutes."]}}